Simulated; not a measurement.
{"material": "Pnma NiSi(011) on P-3m1 PtSe₂(0001)", "family": "joints between two conductors", "design": {"substrate": "PtSe2", "film": "NiSi", "fit": 1}, "method": "One abrupt interface between two stoichiometric slabs in vacuum, at 0 K, with the film strained to the substrate. Indices are on the axes of each space group's standard setting. Each crystal was relaxed beforehand in r²SCAN+rVV10 in VASP. The learned potential PET-MAD ranked its faces and endings, and with D3 chose the arrangement, and but for magnetic metals and some other magnets set the film's thinning and inner displacements and each slab's far face, which DFT holds as they are. r²SCAN+rVV10 in our DFT code (PAW, 480 eV, dipole correction) relaxed up to 6 Å on each side of the interface, and the same atoms of each slab alone, for up to three pairs of endings. The values are those of the pair with the highest work of separation less the cost of its two cuts, which is the potential's less what the bare slabs gain in DFT.", "check_against_measurements": {"summary": "The works were compared with published values for 30 pairs. The 6 pairs of solid elements, whose values rest on estimated surface energies, were 0.27 J/m² off (root mean square), but the 24 of a metal on a carbide, nitride or boride, mostly measured as liquid drops and then raised by 28% (the median by which the solid metals' calculated surface energies exceed their liquids' measured surface tensions), were 1.3 J/m² too high on average, and their differences hardly beat predicting none (1.15 against 1.26 J/m²). The work functions of 41 faces, nearly all of elements, were 0.31 eV off, and 0.11 eV too low on average. Works between other compounds, and the distance, are unchecked. About a fifth of the library was added after this comparison: most of its magnets, ordered alloys and semimetals, every crystal of over 24 atoms, and those with Pr, Nd or a noble gas.", "properties": {"work of separation": {"bar": "missed, with an error in a change of 1.18 J/m², against a bar of 0.45 and 1.44 for predicting no change", "least_change_taken_as_resolved": "1.45 J/m²"}, "contact potential": {"bar": "missed, with an error in a change of 0.41 eV, against a bar of 0.30 and 0.82 for predicting no change", "least_change_taken_as_resolved": "0.45 eV"}}}, "warnings": ["Nothing tests how far the two crystals would react in time, or whether this interface could be grown. Other faces, endings or oxygen contents can give very different values."], "caution": "Some of these results are doubtful; see the notes after them.", "substrate": {"formula": "PtSe2", "space_group": "P-3m1", "lattice_lengths_A": [3.73, 3.73, 5.346], "face": "(0001)", "cells_in_the_ending": 1, "outer_planes_before_relaxing": "Se, Pt at 1.3 Å, Se at 2.6 Å", "on_the_relaxed_bare_face": "each element's outermost atom lies at a depth of 0.0 Å for Se and 1.3 Å for Pt", "bare_work_function_eV": 4.94}, "film": {"formula": "NiSi", "space_group": "Pnma", "lattice_lengths_A": [5.109, 3.329, 5.567], "face": "(011)", "cells_in_the_ending": 1, "outer_planes_before_relaxing": "Si₂, Ni₂ at 0.8 Å, Ni₂ at 1.1 Å, Si₂ at 1.9 Å", "on_the_relaxed_bare_face": "each element's outermost atom lies at a depth of 0.0 Å for Si and 0.8 Å for Ni", "note": "The lattice lengths are the unstrained crystal's, and the bare levels the strained film's.", "bare_work_function_eV": 4.82}, "fit": "3 cells of NiSi(011) on 8 of PtSe₂(0001), with [01-1] along [1-100], in 96.4 Å² and 192 atoms; the film is strained by −0.4% and −2.6% in the plane and +1.7% along its normal", "values": {"work_of_separation_J_per_m2": 0.99, "shortest_distance_across_A": 2.36, "contact_potential_eV": -0.12}, "standard_errors": {"contact_potential_eV": 0.19}, "definitions": {"work_of_separation_J_per_m2": "The energy to part the interface into two relaxed slabs, with the film still strained.", "shortest_distance_across_A": "The shortest distance between an atom of the substrate and one of the film.", "contact_potential_eV": "The film's work function less the substrate's, on the bare faces that join.", "standard_errors": "Rough allowances for tied endings, a field in a slab, charge in r²SCAN's bands or a semimetal's gap on the k-mesh. They aren't statistical, and leave out the method's own error."}, "search": ["the learned potential PET-MAD, with D3's dispersion, relaxed 32 placings, and has a work of separation of 1.19 J/m² for this one", "PtSe₂ ends, before relaxing and in one cell of its face, in Se, Pt at 1.3 Å, Se at 2.6 Å", "NiSi ends, before relaxing and in one cell of its face, in Si₂, Ni₂ at 0.8 Å, Ni₂ at 1.1 Å, Si₂ at 1.9 Å"], "other_endings": [], "bonding": "shortest distance across 2.36 Å (Si–Se, the film's atom first); contacts within 1.17 times their covalent radii and 0.7 Å of both atoms' shortest: Si–Se 6.2 per nm² at 2.36–2.49 Å, Ni–Se 1.0 per nm² at 2.85 Å", "structure": {"cell_A": [[0.0, 6.461, 0.0], [-14.921, 0.0, 0.0], [0.0, 0.0, 43.2]], "symbols": "Se Pt Se Se Pt Se Se Pt Se Se Pt Se Se Pt Se Se Pt Se Se Pt Se Se Pt Se Se Pt Se Se Pt Se Se Pt Se Se Pt Se Se Pt Se Se Pt Se Se Pt Se Se Pt Se Se Pt Se Se Pt Se Se Pt Se Se Pt Se Se Pt Se Se Pt Se Se Pt Se Se Pt Se Si Si Ni Ni Ni Ni Si Si Si Si Ni Ni Ni Ni Si Si Si Si Ni Ni Ni Ni Si Si Si Si Ni Ni Ni Ni Si Si Si Si Ni Ni Ni Ni Si Si Si Si Ni Ni Ni Ni Si Si Si Si Ni Ni Ni Ni Si Si Si Si Ni Ni Ni Ni Si Si Si Si Ni Ni Ni Ni Si Si Si Si Ni Ni Ni Ni Si Si Si Si Ni Ni Ni Ni Si Si Si Si Ni Ni Ni Ni Si Si Si Si Ni Ni Ni Ni Si Si Si Si Ni Ni Ni Ni Si Si Si Si Ni Ni Ni Ni Si Si", "substrate_atoms": 72, "positions_from_the_learned_potential_A": [[-9.32, 1.08, 7.34], [-11.19, 6.46, 8.64], [-11.19, 2.15, 9.93], [-9.33, 1.08, 12.63], [-11.19, -0.0, 13.93], [-11.19, 2.15, 15.24], [-9.35, 1.11, 17.88], [-11.22, 0.07, 19.21], [-11.21, 2.25, 20.6], [-11.19, 4.31, 7.34], [-13.05, 3.23, 8.64], [-13.05, 5.38, 9.93], [-11.19, 4.31, 12.63], [-13.06, 3.23, 13.93], [-13.06, 5.38, 15.24], [-11.22, 4.37, 17.87], [-13.03, 3.3, 19.21], [-13.05, 5.48, 20.59], [-5.59, 1.08, 7.34], [-7.46, 6.46, 8.64], [-7.46, 2.15, 9.93], [-5.6, 1.08, 12.63], [-7.46, -0.0, 13.93], [-7.46, 2.15, 15.24], [-5.76, 1.12, 17.8], [-7.52, 0.03, 19.2], [-7.65, 2.12, 20.64], [-7.46, 4.31, 7.34], [-9.32, 3.23, 8.64], [-9.32, 5.38, 9.93], [-7.46, 4.31, 12.63], [-9.33, 3.23, 13.93], [-9.33, 5.38, 15.24], [-7.5, 4.31, 17.85], [-9.38, 3.24, 19.17], [-9.42, 5.36, 20.41], [-1.86, 1.08, 7.34], [-3.72, 6.46, 8.64], [-3.73, 2.15, 9.93], [-1.87, 1.08, 12.63], [-3.73, -0.0, 13.93], [-3.73, 2.15, 15.24], [-1.84, 1.07, 17.85], [-3.71, 6.45, 19.06], [-3.78, 2.1, 20.32], [-3.72, 4.31, 7.34], [-5.59, 3.23, 8.64], [-5.59, 5.38, 9.93], [-3.73, 4.31, 12.63], [-5.6, 3.23, 13.93], [-5.6, 5.38, 15.24], [-3.57, 4.35, 17.8], [-5.62, 3.22, 19.06], [-5.56, 5.33, 20.32], [-13.05, 1.08, 7.34], [-14.92, 6.46, 8.64], [-14.92, 2.15, 9.93], [-13.06, 1.08, 12.63], [0.0, 0.0, 13.93], [-14.92, 2.15, 15.24], [-13.03, 1.14, 17.87], [-14.88, 0.0, 19.17], [-14.84, 2.13, 20.4], [-14.92, 4.31, 7.34], [-1.86, 3.23, 8.64], [-1.86, 5.38, 9.93], [-14.92, 4.31, 12.63], [-1.87, 3.23, 13.93], [-1.87, 5.38, 15.24], [-14.9, 4.34, 17.87], [-1.81, 3.26, 19.2], [-1.68, 5.34, 20.64], [-7.58, 1.43, 35.86], [-6.74, 4.65, 35.86], [-8.43, 3.38, 35.11], [-10.87, 0.14, 35.11], [-8.33, 5.98, 34.85], [-5.99, 2.75, 34.85], [-9.3, 1.45, 34.1], [-9.99, 4.69, 34.1], [-7.49, 3.06, 33.09], [-6.83, 6.29, 33.09], [-8.46, 4.98, 32.29], [-10.83, 1.75, 32.29], [-8.36, 1.19, 31.96], [-5.96, 4.42, 31.96], [-9.29, 3.11, 31.15], [-10.0, 6.34, 31.15], [-7.51, 4.79, 30.22], [-6.81, 1.56, 30.22], [-8.45, 0.26, 29.41], [-10.84, 3.48, 29.41], [-8.36, 2.91, 29.07], [-5.96, 6.14, 29.07], [-9.29, 4.84, 28.26], [-10.0, 1.61, 28.26], [-7.52, 0.07, 27.33], [-6.82, 3.3, 27.33], [-8.46, 2.01, 26.52], [-10.86, 5.19, 26.47], [-8.37, 4.66, 26.17], [-5.97, 1.42, 26.21], [-9.32, 0.13, 25.46], [-10.03, 3.32, 25.33], [-7.48, 1.71, 24.45], [-6.77, 4.91, 24.4], [-8.45, 3.62, 23.68], [-10.77, 0.39, 23.64], [-8.33, 6.23, 23.51], [-5.94, 3.0, 23.39], [-9.09, 1.7, 22.58], [-9.95, 4.97, 22.66], [-12.55, 1.43, 35.86], [-11.71, 4.65, 35.86], [-13.4, 3.38, 35.11], [-0.92, 0.14, 35.11], [-13.31, 5.98, 34.85], [-10.96, 2.75, 34.85], [-14.27, 1.45, 34.1], [-0.05, 4.69, 34.1], [-12.46, 3.06, 33.09], [-11.8, 6.29, 33.09], [-13.43, 4.98, 32.29], [-0.88, 1.75, 32.29], [-13.34, 1.19, 31.96], [-10.93, 4.42, 31.96], [-14.27, 3.11, 31.15], [-0.05, 6.34, 31.15], [-12.48, 4.79, 30.22], [-11.78, 1.56, 30.22], [-13.42, 0.26, 29.41], [-0.9, 3.48, 29.41], [-13.33, 2.91, 29.07], [-10.93, 6.14, 29.07], [-14.27, 4.84, 28.26], [-0.05, 1.61, 28.26], [-12.49, 0.05, 27.32], [-11.78, 3.28, 27.32], [-13.41, 1.96, 26.47], [-0.88, 5.24, 26.52], [-13.3, 4.65, 26.19], [-10.96, 1.41, 26.19], [-14.24, 0.09, 25.33], [-0.02, 3.36, 25.46], [-12.43, 1.7, 24.32], [-11.84, 4.93, 24.32], [-13.5, 3.62, 23.63], [-0.89, 0.39, 23.68], [-13.38, 6.22, 23.18], [-10.89, 2.99, 23.17], [-14.31, 1.74, 22.66], [-0.25, 4.94, 22.58], [-2.6, 1.43, 35.86], [-1.77, 4.65, 35.86], [-3.45, 3.38, 35.11], [-5.89, 0.14, 35.11], [-3.36, 5.98, 34.85], [-1.01, 2.75, 34.85], [-4.33, 1.45, 34.1], [-5.02, 4.69, 34.1], [-2.52, 3.06, 33.09], [-1.86, 6.29, 33.09], [-3.49, 4.98, 32.29], [-5.86, 1.75, 32.29], [-3.39, 1.19, 31.96], [-0.98, 4.42, 31.96], [-4.32, 3.11, 31.15], [-5.02, 6.34, 31.15], [-2.54, 4.79, 30.22], [-1.84, 1.56, 30.22], [-3.47, 0.26, 29.41], [-5.87, 3.48, 29.41], [-3.38, 2.91, 29.07], [-0.99, 6.14, 29.07], [-4.32, 4.84, 28.26], [-5.03, 1.61, 28.26], [-2.53, 0.07, 27.33], [-1.83, 3.3, 27.33], [-3.47, 1.99, 26.52], [-5.88, 5.22, 26.52], [-3.38, 4.65, 26.21], [-0.98, 1.42, 26.17], [-4.33, 0.11, 25.43], [-5.01, 3.34, 25.43], [-2.58, 1.68, 24.4], [-1.86, 4.93, 24.44], [-3.52, 3.64, 23.66], [-5.83, 0.41, 23.67], [-3.4, 6.24, 23.4], [-1.02, 3.0, 23.51], [-4.27, 1.74, 22.61], [-5.07, 4.97, 22.61]], "relaxed_positions_A": [[-9.32, 1.08, 7.34], [-11.19, 6.46, 8.64], [-11.19, 2.15, 9.93], [-9.33, 1.08, 12.63], [-11.19, 0.0, 13.93], [-11.19, 2.15, 15.24], [-9.33, 1.11, 17.83], [-11.22, 0.06, 19.11], [-11.24, 2.22, 20.52], [-11.19, 4.31, 7.34], [-13.05, 3.23, 8.64], [-13.05, 5.38, 9.93], [-11.19, 4.31, 12.63], [-13.06, 3.23, 13.93], [-13.06, 5.38, 15.24], [-11.21, 4.35, 17.8], [-13.03, 3.29, 19.11], [-13.02, 5.45, 20.52], [-5.59, 1.08, 7.34], [-7.46, 6.46, 8.64], [-7.46, 2.15, 9.93], [-5.6, 1.08, 12.63], [-7.46, 0.0, 13.93], [-7.46, 2.15, 15.24], [-5.74, 1.15, 17.78], [-7.52, 0.03, 19.15], [-7.64, 2.11, 20.62], [-7.46, 4.31, 7.34], [-9.32, 3.23, 8.64], [-9.32, 5.38, 9.93], [-7.46, 4.31, 12.63], [-9.33, 3.23, 13.93], [-9.33, 5.38, 15.24], [-7.49, 4.31, 17.84], [-9.38, 3.24, 19.14], [-9.44, 5.36, 20.39], [-1.86, 1.08, 7.34], [-3.72, 6.46, 8.64], [-3.73, 2.15, 9.93], [-1.87, 1.08, 12.63], [-3.73, 0.0, 13.93], [-3.73, 2.15, 15.24], [-1.84, 1.08, 17.84], [-3.73, 6.48, 19.04], [-3.77, 2.12, 20.34], [-3.72, 4.31, 7.34], [-5.59, 3.23, 8.64], [-5.59, 5.38, 9.93], [-3.73, 4.31, 12.63], [-5.6, 3.23, 13.93], [-5.6, 5.38, 15.24], [-3.6, 4.38, 17.78], [-5.6, 3.25, 19.04], [-5.56, 5.35, 20.34], [-13.05, 1.08, 7.34], [-14.92, 6.46, 8.64], [-14.92, 2.15, 9.93], [-13.06, 1.08, 12.63], [0.0, 0.0, 13.93], [-14.92, 2.15, 15.24], [-13.05, 1.12, 17.8], [-14.87, 0.01, 19.14], [-14.82, 2.13, 20.39], [-14.92, 4.31, 7.34], [-1.86, 3.23, 8.64], [-1.86, 5.38, 9.93], [-14.92, 4.31, 12.63], [-1.87, 3.23, 13.93], [-1.87, 5.38, 15.24], [-14.92, 4.34, 17.83], [-1.82, 3.26, 19.15], [-1.69, 5.34, 20.61], [-7.57, 1.4, 35.91], [-6.74, 4.63, 35.91], [-8.42, 3.35, 35.17], [-10.86, 0.12, 35.16], [-8.33, 5.96, 34.91], [-5.98, 2.73, 34.9], [-9.3, 1.43, 34.15], [-9.99, 4.66, 34.15], [-7.49, 3.04, 33.15], [-6.83, 6.27, 33.15], [-8.46, 4.95, 32.34], [-10.83, 1.72, 32.34], [-8.36, 1.17, 32.01], [-5.95, 4.4, 32.01], [-9.29, 3.09, 31.21], [-10.0, 6.32, 31.21], [-7.51, 4.77, 30.28], [-6.81, 1.54, 30.28], [-8.45, 0.23, 29.46], [-10.84, 3.46, 29.47], [-8.36, 2.89, 29.12], [-5.96, 6.12, 29.12], [-9.29, 4.81, 28.31], [-10.0, 1.58, 28.31], [-7.52, 0.04, 27.38], [-6.81, 3.28, 27.38], [-8.46, 1.98, 26.56], [-10.86, 5.18, 26.5], [-8.37, 4.63, 26.22], [-5.97, 1.4, 26.24], [-9.3, 0.1, 25.48], [-10.01, 3.3, 25.37], [-7.49, 1.7, 24.46], [-6.77, 4.91, 24.43], [-8.45, 3.62, 23.68], [-10.77, 0.38, 23.68], [-8.33, 6.23, 23.51], [-5.94, 3.01, 23.43], [-9.1, 1.69, 22.59], [-9.97, 4.98, 22.66], [-12.55, 1.4, 35.91], [-11.71, 4.63, 35.91], [-13.4, 3.35, 35.17], [-0.92, 0.12, 35.16], [-13.3, 5.96, 34.91], [-10.96, 2.73, 34.9], [-14.27, 1.43, 34.15], [-0.04, 4.66, 34.15], [-12.46, 3.04, 33.15], [-11.8, 6.27, 33.15], [-13.43, 4.95, 32.34], [-0.88, 1.72, 32.34], [-13.33, 1.17, 32.01], [-10.93, 4.4, 32.01], [-14.27, 3.09, 31.21], [-0.05, 6.32, 31.21], [-12.48, 4.77, 30.28], [-11.78, 1.54, 30.28], [-13.42, 0.23, 29.46], [-0.9, 3.46, 29.47], [-13.33, 2.89, 29.12], [-10.93, 6.12, 29.12], [-14.26, 4.81, 28.31], [-0.05, 1.58, 28.31], [-12.49, 0.03, 27.36], [-11.77, 3.26, 27.36], [-13.4, 1.95, 26.5], [-0.89, 5.21, 26.56], [-13.31, 4.62, 26.22], [-10.95, 1.39, 26.22], [-14.26, 0.07, 25.37], [-0.04, 3.33, 25.48], [-12.44, 1.69, 24.35], [-11.82, 4.92, 24.35], [-13.5, 3.61, 23.68], [-0.89, 0.39, 23.68], [-13.38, 6.22, 23.24], [-10.88, 2.99, 23.24], [-14.29, 1.75, 22.66], [-0.24, 4.92, 22.59], [-2.6, 1.4, 35.91], [-1.76, 4.63, 35.91], [-3.45, 3.35, 35.17], [-5.89, 0.12, 35.16], [-3.36, 5.96, 34.91], [-1.01, 2.73, 34.9], [-4.32, 1.43, 34.15], [-5.02, 4.66, 34.15], [-2.52, 3.04, 33.15], [-1.85, 6.27, 33.15], [-3.49, 4.95, 32.34], [-5.86, 1.72, 32.34], [-3.39, 1.17, 32.01], [-0.98, 4.4, 32.01], [-4.32, 3.09, 31.21], [-5.02, 6.32, 31.21], [-2.53, 4.77, 30.28], [-1.83, 1.54, 30.28], [-3.47, 0.23, 29.46], [-5.87, 3.46, 29.47], [-3.38, 2.89, 29.12], [-0.98, 6.12, 29.12], [-4.32, 4.81, 28.31], [-5.03, 1.58, 28.31], [-2.53, 0.05, 27.38], [-1.83, 3.27, 27.38], [-3.47, 1.97, 26.57], [-5.87, 5.2, 26.56], [-3.38, 4.63, 26.24], [-0.98, 1.4, 26.22], [-4.33, 0.09, 25.46], [-5.01, 3.32, 25.46], [-2.57, 1.68, 24.43], [-1.85, 4.93, 24.46], [-3.51, 3.63, 23.68], [-5.83, 0.4, 23.68], [-3.4, 6.24, 23.43], [-1.02, 3.0, 23.51], [-4.27, 1.74, 22.63], [-5.07, 4.97, 22.63]], "largest_force_eV_per_A": 0.022}, "notes_on_the_results": {"warnings": ["PtSe₂ has few states at its Fermi level, which its faces, strain or doping can therefore move, and it's calculated without spin–orbit coupling. On this k-mesh its slab shows a gap of 0.37 eV, within which that level is unsure, and the standard errors allow half of it.", "The calculated cell of PtSe₂ differs in shape from its measured one by over 5%, so the fit and the strains may not be the real crystal's."]}, "run_times": ["structure search with the learned potential PET-MAD and D3 (192 atoms): 270 s on 16 vCPUs (AMD EPYC).", "r²SCAN+rVV10 relaxation of a slab in our DFT code, 3 runs (72 to 192 atoms): 85 to 1,010 s each on 16 vCPUs (AMD EPYC).", "r²SCAN+rVV10 single point of a slab in our DFT code (192 atoms): 571 s on 60 vCPUs (Intel Xeon).", "r²SCAN+rVV10 single point of a slab in our DFT code, 2 runs (72 to 120 atoms): 140 to 344 s each on 16 vCPUs (AMD EPYC)."]}